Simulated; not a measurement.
{"formula": "LaTaON2", "space_group": "P1", "property": "Bader charges", "method": {"name": "r²SCAN, with Bader's analysis of the density", "program": "our DFT code", "known_error": "In our tests on over 100 crystals, our DFT code's and VASP's mean charges of an element differed by 0.01 e in the median, and by about 0.3 e at most, in perchlorates, where our DFT code's match a calculation with all the electrons."}, "notes": ["Sites are numbered by element in the order of the structure's list, and are given only where an element's atoms differ by 0.05 e or more.", "A Bader charge is not an oxidation state: in a salt it's usually smaller, and in an alloy it also counts how the atoms share the space.", "Our own script averages the atoms' charges, and gives any maximum of the density on a bond between two like atoms of a non-metal or metalloid to those atoms.", "The values leave out spin–orbit coupling.", "The remaining notes are on the crystal's structure and ground state.", "The gap in r²SCAN is typically 20 to 30% too narrow, by our tests."], "caution": "The crystal's structure or ground state is in some doubt; see the notes after the results.", "values": {"mean_charges_e": {"La": 2.03, "Ta": 2.69, "O": -1.38, "N": -1.67}, "charges_of_unlike_sites_e": {"La1": 2.04, "La2": 2.02, "La3": 2.07, "La4": 2.01, "La5": 2.03, "La6": 2.02, "La7": 2.06, "La8": 2.01, "Ta1": 2.69, "Ta2": 2.66, "Ta3": 2.68, "Ta4": 2.71, "Ta5": 2.68, "Ta6": 2.66, "Ta7": 2.69, "Ta8": 2.71}, "mean_basin_volumes_Å3": {"La": 18.1, "Ta": 9.5, "O": 12.4, "N": 13.3}}, "structure": {"cell": {"a": 5.764, "b": 9.883, "c": 9.885, "alpha": 108.97, "beta": 90.03, "gamma": 90.04}, "sites": [["La", "1a", 0, 0, 0], ["La", "1a", 0.0024, 0.5029, 0.5033], ["La", "1a", 0.4836, 0.7467, 0.745], ["La", "1a", 0.4877, 0.2481, 0.2481], ["La", "1a", 0.4984, 0.4823, 0.9823], ["La", "1a", 0.5035, 0.9808, 0.4809], ["La", "1a", 0.9838, 0.234, 0.7333], ["La", "1a", 0.9869, 0.7385, 0.2375], ["Ta", "1a", 0.0036, 0.3776, 0.1215], ["Ta", "1a", 0.0071, 0.1151, 0.3694], ["Ta", "1a", 0.0065, 0.8656, 0.6061], ["Ta", "1a", 0.474, 0.1131, 0.872], ["Ta", "1a", 0.5042, 0.3621, 0.6047], ["Ta", "1a", 0.5064, 0.611, 0.3667], ["Ta", "1a", 0.5059, 0.8756, 0.1174], ["Ta", "1a", 0.9737, 0.612, 0.872], ["O", "1a", 0.2195, 0.7739, 0.9666], ["O", "1a", 0.252, 0.5351, 0.7283], ["O", "1a", 0.4013, 0.7437, 0.2345], ["O", "1a", 0.4048, 0.2597, 0.7489], ["O", "1a", 0.7157, 0.0161, 0.7074], ["O", "1a", 0.7541, 0.2535, 0.9483], ["O", "1a", 0.9011, 0.2314, 0.2217], ["O", "1a", 0.9049, 0.747, 0.7366], ["N", "1a", 0.057, 0.9985, 0.4926], ["N", "1a", 0.0614, 0.4971, 0.9909], ["N", "1a", 0.2098, 0.2773, 0.4809], ["N", "1a", 0.2102, 0.4823, 0.2694], ["N", "1a", 0.2207, 0.9862, 0.7662], ["N", "1a", 0.2442, 0.0184, 0.2228], ["N", "1a", 0.2471, 0.7348, 0.5146], ["N", "1a", 0.2566, 0.2334, 0.0173], ["N", "1a", 0.5562, 0.4927, 0.4879], ["N", "1a", 0.5625, 0.9901, 0.9827], ["N", "1a", 0.7102, 0.4984, 0.205], ["N", "1a", 0.7115, 0.2157, 0.4969], ["N", "1a", 0.7217, 0.7154, 0.9996], ["N", "1a", 0.7447, 0.7587, 0.461], ["N", "1a", 0.7445, 0.965, 0.2507], ["N", "1a", 0.7568, 0.4678, 0.7479]], "relaxed_in": "r²SCAN", "starting_structure": "a calculated one from the Open Quantum Materials Database"}, "ground_state": {"method": "r²SCAN", "program": "our DFT code", "energy_above_hull_meV_per_atom": 0, "magnetic_order": "none"}, "notes_on_the_results": {"notes": ["The remaining notes are on the crystal's structure and ground state.", "Learned potentials relaxed some other structures of this formula and put them higher, and DFT didn't calculate them, so one may still be lower."]}, "run_times": {"this_property": ["Our DFT code, r²SCAN single point with Bader charges (40 atoms, 80 k-points): 78 s on 16 vCPUs (Intel Xeon)."]}}